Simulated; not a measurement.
{"formula": "Rb3SI", "space_group": "Pnma", "property": "relaxed structure and formation energy", "method": {"name": "r²SCAN+rVV10", "program": "dft"}, "notes": ["A learned potential took the relaxation's first steps, and DFT finished it. No distortion of lower symmetry was looked for, except any that an order of spins or orbitals brings, so the crystal may be unstable against one.", "The values with spin–orbit coupling rest on a further run, with no atom moved. All the others leave it out.", "The hull is built from a list of measured and predicted phases of these elements, in the same method. Most of those were relaxed by a learned potential and then loosely by DFT, which in a few left the potential's cell as it was.", "A label such as Rb1 counts that element's sites, in the structure's order.", "The formation energy is relative to bcc Rb, orthorhombic S₈ and solid I₂.", "Our list of phases has no other structure of this formula, so none was compared.", "The gap in r²SCAN+rVV10 is typically 20 to 30% too narrow, by our tests."], "values": {"formation_energy_eV_per_atom": -1.397, "energy_above_hull_meV_per_atom": 23, "cohesive_energy_eV_per_atom": 2.8, "band_gap_eV": 2.14, "gap_is_direct": true, "least_direct_gap_eV": 2.14, "density_g_per_cm3": 3.28, "volume_Å3_per_atom": 42.0, "magnetic_order": "none", "formation_energy_with_spin_orbit_eV_per_atom": -1.392, "band_gap_with_spin_orbit_eV": 2.14, "least_direct_gap_with_spin_orbit_eV": 2.14, "dimensions_of_bonding": 3, "is_polar": false, "nearest_neighbours_Å": {"Rb–S": 3.13, "Rb–I": 3.62}, "neighbours": {"Rb1": "3 S (2 at 3.28 and 1 at 3.33 Å), 2 I at 3.83 and 4.22 Å and 7 Rb at 3.96 to 4.39 Å", "Rb2": "1 S at 3.13 Å and 4 I (2 at 3.62 and 2 at 3.65 Å) [RbSI₄ square pyramid]", "Rb3": "3 S (2 at 3.26 and 1 at 3.43 Å), 4 Rb (2 at 3.76, 1 at 3.88 and 1 at 3.96 Å) and 2 I at 3.89 Å", "S": "7 Rb at 3.13 to 3.43 Å", "I": "8 Rb at 3.62 to 4.22 Å"}, "lowest_mixture_of_other_formulas": [{"formula": "Rb2S", "space_group": "Fm-3m", "share_of_atoms": 0.6, "formation_energy_eV_per_atom": -1.227, "structure_is_from": "the Materials Project"}, {"formula": "RbI", "space_group": "Fm-3m", "share_of_atoms": 0.4, "formation_energy_eV_per_atom": -1.71, "structure_is_from": "the Materials Project"}], "energy_above_that_mixture_meV_per_atom": 23}, "structure": {"cell": {"a": 8.7, "b": 5.089, "c": 18.969}, "sites": [["Rb", "4c", 0.0168, 0.25, 0.088], ["Rb", "4c", 0.1539, 0.25, 0.7013], ["Rb", "4c", 0.3712, 0.25, 0.9572], ["S", "4c", 0.2655, 0.25, 0.5446], ["I", "4c", 0.1473, 0.25, 0.3021]], "relaxed_in": "r²SCAN+rVV10", "before_relaxation": {"source": "a calculated one from the Alexandria database", "space_group": "Pnma", "cell": {"a": 8.912, "b": 5.104, "c": 19.934}, "sites": [["Rb", "4c", 0.0175, 0.25, 0.0832], ["Rb", "4c", 0.1571, 0.25, 0.6961], ["Rb", "4c", 0.3713, 0.25, 0.9569], ["S", "4c", 0.2627, 0.25, 0.5432], ["I", "4c", 0.154, 0.25, 0.301]]}}, "notes_on_the_results": {"notes": ["No moments survive from a start with parallel spins.", "The band gap is direct, at Γ."], "on_the_method": {"known_error": "On compounds with a large volume per atom in our tests, it missed measured formation enthalpies by 0.06 eV per atom and volumes by 1.7% on average. Its competing phases and elements may have used any of our builds. Put on one zero, their energies agreed within 0.13 meV per atom in nine of ten, but about one magnetic run in fifty ended in another state."}}, "run_times": {"relaxation_and_ground_state": ["The learned potential PET-MAD, first guess at the structure, which DFT may not use (20 atoms): 7 s on 4 vCPUs (Intel Xeon).", "r²SCAN+rVV10 single point, 2 runs (20 atoms): 12 s (8 k-points) and 34 s (12 k-points, spin-polarised) on 4 vCPUs (Intel Xeon).", "r²SCAN+rVV10 relaxation, 2 runs (20 atoms): 14 s (12 k-points, 6 steps) and 22 s (60 k-points, 2 steps) on 16 vCPUs (Intel Xeon).", "r²SCAN+rVV10 single point with band energies (20 atoms, 12 k-points, bands at 22 k-points): 19 s on 16 vCPUs (Intel Xeon).", "r²SCAN+rVV10 single point with band energies (20 atoms, 12 k-points, bands at 4 k-points): 15 s on 4 vCPUs (Intel Xeon).", "r²SCAN+rVV10+SOC single point with band energies (20 atoms, 8 k-points, bands at 11 k-points): 32 s on 16 vCPUs (Intel Xeon).", "Together these used 28 vCPU-minutes."]}}